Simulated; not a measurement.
{"series": "Core levels after adsorption of compounds of Mo on bare GaAs(110)", "what_changes": "the ligands", "about": "These values are gathered from the members' own records, and the series may have further members that aren't given here. A pair of members is compared in the methods that have both. The methods disagree on it if two put it in opposite orders, each by more than any stated margin, and it's otherwise too close to tell if one is within that margin. Signs are counted likewise. A percentage is null where the mean size is within the margin. Agreement between methods doesn't show that they're right.", "quantities": [{"quantity": "Mo 3d5/2 binding energy from the clean face's vacuum level, in eV", "methods_and_checks": ["Plane-wave PAW DFT in VASP 6.6.1, as the difference of total energies with and without a core hole, corrected on a surface for the hole's periodic images. Each functional takes the same structure, which r²SCAN+rVV10 in our DFT code relaxed, mostly from a learned potential's proposal. Each element's binding energies are tied to one measured line, so the functionals' agreement on their size shows little, and it's their changes between members that test them. The runs have a frozen core, and on our test molecules r²SCAN's 2p shifts of Al, Si, P and S were on average 6 to 7% larger than all-electron PySCF's, by up to 0.6 eV, and some metals' were off by as large a share or more. A small shift whose initial- and final-state parts nearly cancel can be off by a larger one. A member with unlike atoms of an element gives the sort that its note names. Unless the quantity names an element, that atom can be of another element from one member to the next, as the one that binds comes first. Outside metals each face has its own zero, its vacuum level, so a change of binding energy between faces includes that of their potentials, and spectra wouldn't show it as it stands. Members can differ in their site and coverage, and their own records have the known errors."], "members": [{"member": "MoO2Cl2", "note": "3d5/2 of Mo in MoO2Cl2, bonded to 2 O and 2 Cl, and to As of the surface; its own record has a doubt; its sort is unchecked against measurements. Its energy was slow to settle, probably as electrons drifted into a level that the hole pulls down, so every functional's value may include some or all of that transfer.", "r²SCAN": 236.14, "HSE06": 236.83, "PBEsol": 235.67}, {"member": "MoF6", "note": "3d5/2 of Mo in MoF6, bonded to 6 F, and to As of the surface; its own record has a doubt; its sort is unchecked against measurements. Its energy was slow to settle, probably as electrons drifted into a level that the hole pulls down, so every functional's value may include some or all of that transfer.", "r²SCAN": 237.63, "HSE06": 238.41, "PBEsol": 237.13}], "agreement": {"margin": 0.1, "all methods": {"on_each_member's_sign": {"agree": 2, "disagree": 0}, "on_each_pair's_order": {"agree": 1, "disagree": 0}}, "HSE06 against r²SCAN": {"on_each_member's_sign": {"agree": 2, "disagree": 0}, "on_each_pair's_order": {"agree": 1, "disagree": 0}, "mean_difference": 0.735, "mean_absolute_difference_as_percent_of_the_mean_size": 0.3, "mean_absolute_difference_in_changes_between_members_as_percent_of_their_mean_size": 6.0}, "PBEsol against r²SCAN": {"on_each_member's_sign": {"agree": 2, "disagree": 0}, "on_each_pair's_order": {"agree": 1, "disagree": 0}, "mean_difference": -0.485, "mean_absolute_difference_as_percent_of_the_mean_size": 0.2, "mean_absolute_difference_in_changes_between_members_as_percent_of_their_mean_size": 2.0}}}, {"quantity": "shift of the named atom's line from the free molecule's, in eV", "methods_and_checks": ["Plane-wave PAW DFT in VASP 6.6.1, as the difference of total energies with and without a core hole, corrected on a surface for the hole's periodic images. Each functional takes the same structure, which r²SCAN+rVV10 in our DFT code relaxed, mostly from a learned potential's proposal. Each element's binding energies are tied to one measured line, so the functionals' agreement on their size shows little, and it's their changes between members that test them. The runs have a frozen core, and on our test molecules r²SCAN's 2p shifts of Al, Si, P and S were on average 6 to 7% larger than all-electron PySCF's, by up to 0.6 eV, and some metals' were off by as large a share or more. A small shift whose initial- and final-state parts nearly cancel can be off by a larger one. A member with unlike atoms of an element gives the sort that its note names. Unless the quantity names an element, that atom can be of another element from one member to the next, as the one that binds comes first. Outside metals each face has its own zero, its vacuum level, so a change of binding energy between faces includes that of their potentials, and spectra wouldn't show it as it stands. Members can differ in their site and coverage, and their own records have the known errors."], "members": [{"member": "MoO2Cl2", "note": "3d5/2 of Mo in MoO2Cl2, bonded to 2 O and 2 Cl, and to As of the surface; counted from free MoO2Cl2's Mo bonded to 2 O and 2 Cl; its own record has a doubt; its sort is unchecked against measurements. Its energy was slow to settle, probably as electrons drifted into a level that the hole pulls down, so every functional's value may include some or all of that transfer.", "r²SCAN": -3.47, "HSE06": -3.45, "PBEsol": -3.47}, {"member": "MoF6", "note": "3d5/2 of Mo in MoF6, bonded to 6 F, and to As of the surface; counted from free MoF6's Mo bonded to 6 F; its own record has a doubt; its sort is unchecked against measurements. Its energy was slow to settle, probably as electrons drifted into a level that the hole pulls down, so every functional's value may include some or all of that transfer.", "r²SCAN": -6.04, "HSE06": -6.42, "PBEsol": -5.79}], "agreement": {"margin": 0.1, "all methods": {"on_each_member's_sign": {"agree": 2, "disagree": 0}, "on_each_pair's_order": {"agree": 1, "disagree": 0}}, "HSE06 against r²SCAN": {"on_each_member's_sign": {"agree": 2, "disagree": 0}, "on_each_pair's_order": {"agree": 1, "disagree": 0}, "mean_difference": -0.18, "mean_absolute_difference_as_percent_of_the_mean_size": 4.2, "mean_absolute_difference_in_changes_between_members_as_percent_of_their_mean_size": 15.6}, "PBEsol against r²SCAN": {"on_each_member's_sign": {"agree": 2, "disagree": 0}, "on_each_pair's_order": {"agree": 1, "disagree": 0}, "mean_difference": 0.125, "mean_absolute_difference_as_percent_of_the_mean_size": 2.6, "mean_absolute_difference_in_changes_between_members_as_percent_of_their_mean_size": 9.7}}}, {"quantity": "shift from the substrate's own line, of a surface atom that the species has changed, in eV", "methods_and_checks": ["Plane-wave PAW DFT in VASP 6.6.1, as the difference of total energies with and without a core hole, corrected on a surface for the hole's periodic images. Each functional takes the same structure, which r²SCAN+rVV10 in our DFT code relaxed, mostly from a learned potential's proposal. Each element's binding energies are tied to one measured line, so the functionals' agreement on their size shows little, and it's their changes between members that test them. The runs have a frozen core, and on our test molecules r²SCAN's 2p shifts of Al, Si, P and S were on average 6 to 7% larger than all-electron PySCF's, by up to 0.6 eV, and some metals' were off by as large a share or more. A small shift whose initial- and final-state parts nearly cancel can be off by a larger one. A member with unlike atoms of an element gives the sort that its note names. Unless the quantity names an element, that atom can be of another element from one member to the next, as the one that binds comes first. Outside metals each face has its own zero, its vacuum level, so a change of binding energy between faces includes that of their potentials, and spectra wouldn't show it as it stands. Members can differ in their site and coverage, and their own records have the known errors."], "members": [{"member": "MoO2Cl2", "note": "2p3/2 of surface Ga bonded to 3 As, and to O of the species; its sort is unchecked against measurements", "r²SCAN": 0.11, "HSE06": 0.12, "PBEsol": 0.09}, {"member": "MoF6", "note": "3d5/2 of surface As bonded to 3 Ga, and to Mo of the species; its sort is unchecked against measurements", "r²SCAN": 0.23, "HSE06": 0.35, "PBEsol": 0.2}], "agreement": {"margin": 0.1, "all methods": {"on_each_member's_sign": {"agree": 1, "disagree": 0, "too_close_to_tell": 1}, "on_each_pair's_order": {"agree": 1, "disagree": 0}}, "HSE06 against r²SCAN": {"on_each_member's_sign": {"agree": 2, "disagree": 0}, "on_each_pair's_order": {"agree": 1, "disagree": 0}, "mean_difference": 0.065, "mean_absolute_difference_as_percent_of_the_mean_size": 38.2, "mean_absolute_difference_in_changes_between_members_as_percent_of_their_mean_size": 91.7}, "PBEsol against r²SCAN": {"on_each_member's_sign": {"agree": 1, "disagree": 0, "too_close_to_tell": 1}, "on_each_pair's_order": {"agree": 1, "disagree": 0}, "mean_difference": -0.025, "mean_absolute_difference_as_percent_of_the_mean_size": 14.7, "mean_absolute_difference_in_changes_between_members_as_percent_of_their_mean_size": 8.3}}}]}